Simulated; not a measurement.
{"formula": "C15H30O4", "space_group": "P1", "property": "orbital make-up of the electronic states", "method": {"name": "r²SCAN+rVV10, with Löwdin's projections of the states", "program": "our DFT code", "known_error": "In our tests on 61 crystals, our DFT code and VASP agreed within 0.05 eV on a centre and 1 point on a share nine times in ten, but another choice of orbitals often changes a share by 10 to 60% of itself, and typically moves a centre by 0.1 eV, or by 0.3 for an early metal's d and 0.7 for a metal's p."}, "notes": ["Our DFT code projects the states on free atoms' orbitals, made orthogonal by Löwdin's method, and our own script averages over energy, so counts and shares are approximate.", "A shell's centre is the mean energy of the middle 80% of its filled states, over all its element's atoms, and its marks are the means around their 10% and 90% points. Its count includes its share of the bonds, so a formally empty shell has one too.", "What a shell has below the lowest energy that is counted, as in the 2s bands of N, O and F, is left out, so its count can be short.", "Energies are from the valence-band top, and states are counted down to −12 eV. A shell may have gaps between its marks, so its centre is a mean and needn't be a level. Weight in a distant band can pull a mark far out, and the centre too.", "The shares of the highest filled and the lowest empty state are means over any states that are degenerate with them. Those within 0.3 eV can differ, since a flatter band nearby can outweigh that state.", "The rest of the states lies in shells that aren't named, such as most elements' outer s, or in no orbital, as between the atoms.", "The remaining notes are on the crystal's structure and ground state.", "In a crystal of molecules, the gap in r²SCAN+rVV10 was typically 35 to 45% narrower than by G₀W₀ in our tests."], "values": {"filled_shells": {"C 2p": {"electrons_per_atom": 3.0, "centre_eV": -4.09, "lower_mark_eV": -8.0, "upper_mark_eV": -1.4}, "H 1s": {"electrons_per_atom": 0.7, "centre_eV": -4.69, "lower_mark_eV": -9.8, "upper_mark_eV": -1.9}, "O 2p": {"electrons_per_atom": 4.8, "centre_eV": -3.47, "lower_mark_eV": -8.0, "upper_mark_eV": -0.4}}, "shares_within_0.3_eV_of_the_valence_band_top_percent": {"O 2p": 60, "C 2p": 30, "H 1s": 7, "the rest": 3}, "shares_within_0.3_eV_of_the_conduction_band_bottom_percent": {"H 1s": 46, "C 2p": 14, "O 2p": 2, "the rest": 39}, "shares_of_the_highest_filled_state_percent": {"O 2p": 58, "C 2p": 32, "H 1s": 7, "the rest": 3}, "shares_of_the_lowest_empty_state_percent": {"H 1s": 46, "C 2p": 13, "O 2p": 2, "the rest": 39}}, "structure": {"cell": {"a": 6.833, "b": 7.325, "c": 7.676, "alpha": 91.21, "beta": 109.72, "gamma": 99.46}, "sites": [["C", "1a", 0, 0, 0], ["C", "1a", 0.002, 0.3511, 0.1892], ["C", "1a", 0.0481, 0.1133, 0.4305], ["C", "1a", 0.1143, 0.1878, 0.9681], ["C", "1a", 0.1605, 0.884, 0.1069], ["C", "1a", 0.1905, 0.3291, 0.1352], ["C", "1a", 0.4189, 0.491, 0.7491], ["C", "1a", 0.4754, 0.8442, 0.7339], ["C", "1a", 0.5356, 0.6604, 0.6921], ["C", "1a", 0.6565, 0.9902, 0.7214], ["C", "1a", 0.6909, 0.1816, 0.2569], ["C", "1a", 0.7743, 0.6935, 0.8018], ["C", "1a", 0.8571, 0.9039, 0.8071], ["C", "1a", 0.8938, 0.5719, 0.7286], ["C", "1a", 0.9054, 0.1668, 0.2457], ["H", "1a", -0.0082, -0.0313, 0.4474], ["H", "1a", 0.0069, 0.2456, 0.8517], ["H", "1a", 0.0529, 0.577, 0.8277], ["H", "1a", 0.0423, 0.2001, 0.545], ["H", "1a", 0.0839, 0.7547, 0.1419], ["H", "1a", 0.2131, 0.128, 0.4409], ["H", "1a", 0.245, 0.1618, 0.9248], ["H", "1a", 0.2544, 0.8506, 0.0243], ["H", "1a", 0.2599, 0.4632, 0.1013], ["H", "1a", 0.2692, 0.9594, 0.2364], ["H", "1a", 0.2499, 0.4708, 0.6717], ["H", "1a", 0.3137, 0.2876, 0.2525], ["H", "1a", 0.3191, 0.8585, 0.639], ["H", "1a", 0.3496, 0.5988, 0.4323], ["H", "1a", 0.446, 0.5073, 0.8977], ["H", "1a", 0.4753, 0.3662, 0.7204], ["H", "1a", 0.4737, 0.8503, 0.8759], ["H", "1a", 0.5875, 0.2158, 0.1235], ["H", "1a", 0.6329, 1.0127, 0.5761], ["H", "1a", 0.6174, 0.0495, 0.2905], ["H", "1a", 0.6486, 0.6771, 0.3352], ["H", "1a", 0.6672, 0.1233, 0.7936], ["H", "1a", 0.7062, 0.2892, 0.3636], ["H", "1a", 0.7493, 0.7925, 0.2039], ["H", "1a", 0.7854, 0.6589, 0.9424], ["H", "1a", 0.8126, 0.4271, 0.7013], ["H", "1a", 0.9087, 0.6179, 0.5987], ["H", "1a", 0.8795, 0.3891, 0.0674], ["H", "1a", 0.9561, 0.9237, 0.7204], ["H", "1a", 0.9421, 0.5601, 0.3157], ["O", "1a", 0.0611, 0.4937, 0.336], ["O", "1a", 0.5021, 0.6363, 0.496], ["O", "1a", 0.7227, 0.6699, 0.2468], ["O", "1a", 0.8562, 0.0206, 0.0989]], "relaxed_in": "r²SCAN+rVV10", "starting_structure": "a measured one from the Crystallography Open Database"}, "ground_state": {"method": "r²SCAN+rVV10", "program": "our DFT code", "energy_above_hull_meV_per_atom": 86, "magnetic_order": "none"}, "notes_on_the_results": {"notes": ["The remaining notes are on the crystal's structure and ground state.", "Its volume ends 8% smaller than in the measured structure from which it began. The calculation leaves out thermal and zero-point expansion."]}, "run_times": {"this_property": ["Our DFT code, r²SCAN+rVV10 single point with density of states (49 atoms, 4×4×4 k-mesh, 576-point k-mesh for the density of states): 2.4 min on 16 vCPUs (AMD EPYC)."]}}